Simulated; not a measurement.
{"formula": "BeZnSn2As4", "space_group": "I-42m", "property": "refractive index and optical absorption", "method": {"name": "r²SCAN by independent particles, moved to HSE06's gap, without excitons, local fields, phonons or spin–orbit coupling", "program": "dft", "known_error": "In our tests on 54 crystals with direct gaps over 1.2 eV, it missed the refractive index measured below the gap by 3% on average, while Abbe numbers were about a quarter too high, and absorption near the edge was often only half the measured."}, "notes": ["The remaining notes are on the crystal's structure and ground state.", "With spin–orbit coupling a gap in r²SCAN is usually too narrow, so it needn't be nearer the real one than the gap without."], "caution": "Some of these results are doubtful; see the notes after them.", "values": {"refractive_index_at_long_wavelengths": 3.43, "electronic_permittivity": 11.8, "refractive_index_at_589_nm": 4.05, "refractive_index_at_589_nm_by_polarisation": {"across c": 3.96, "along c": 4.22}, "birefringence_at_long_wavelengths": 0.043, "birefringence_at_589_nm": 0.257, "abbe_number": null, "onset_of_direct_absorption_at_1_per_μm_eV": 1.0, "onset_above_band_gap_eV": 0.2, "onset_of_direct_absorption_at_10_per_μm_eV": 2.1, "direct_absorption_at_589_nm_per_μm": 10, "efficiency_of_an_ideal_solar_cell_0.5_μm_thick_by_direct_absorption_percent": 22.3}, "structure": {"cell": {"a": 5.781, "c": 11.359}, "sites": [["Be", "2a", 0, 0, 0], ["Zn", "2b", 0, 0, 0.5], ["Sn", "4d", 0, 0.5, 0.25], ["As", "8i", 0.2364, 0.2364, 0.1066]], "relaxed_in": "r²SCAN", "starting_structure": "a calculated one from the Alexandria database"}, "ground_state": {"method": "r²SCAN", "program": "dft", "energy_above_hull_meV_per_atom": 4, "magnetic_order": "none"}, "notes_on_the_results": {"notes": ["Every transition is moved up by 0.34 eV, which makes the least direct gap 0.93 eV, as in HSE06. The band gap in HSE06 is 0.80 eV, and without phonons nothing is absorbed between the two.", "The transition across r²SCAN's least direct gap, at Γ, is allowed: its Kane energy 2|p|²/m is 7.19 eV, as a mean over polarisations (11 across c and 0.00 along c). That is summed over the 2 transitions within about 0.03 eV of the lowest.", "Some polarisation reaches 1 per μm at 0.97 eV, and at 1.29 eV all of them do, a spread of 0.32 eV. By axis, it is first reached at 0.97 eV across c and 1.29 eV along c.", "Up to 8 eV, the mean ε₂, smoothed, has a peak of 22 at 4.4 eV.", "Light of 589 nm lies above the direct gap, so the index there is the real part of a complex one, which we haven't tested and which can change fast with the wavelength. The mean index rises by 0.1481 from 656 to 486 nm, for an Abbe number of 20.6, which doesn't count, since the crystal absorbs at or near those wavelengths.", "Sunlight (AM1.5G) offers 54.3 mA/cm² above the band gap of 0.80 eV, of which a film 500 nm thick on a mirror, with no reflection at its front, absorbs 46.9 by direct transitions. With only the radiative loss of a perfect absorber with that gap, a film's efficiency would be 22.3%.", "Spin–orbit coupling, which is left out, narrows the least direct gap by 0.12 eV, and may move the onsets by as much.", "The onsets share the error of HSE06's gap. In our tests on 27 semiconductors to which it gave under 1 eV, HSE06 missed the measured gap by 0.2 eV on average.", "The remaining notes are on the crystal's structure and ground state.", "In r²SCAN, a gap as narrow as this crystal's is often half the real one, or less."]}, "run_times": {"this_property": ["HSE06 single point with band energies (8 atoms, 75 k-points, bands at 2 k-points): 48 s on 16 vCPUs (AMD EPYC).", "r²SCAN single point with independent-particle optics, 2 runs (8 atoms, 200 k-points): 16 s (1 k-point for the optics, 13 empty bands) and 3.4 min (36 empty bands) on 4 vCPUs (AMD EPYC).", "Together these used 28 vCPU-minutes."]}}